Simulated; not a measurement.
{"step": "Mo(CH2CHCHCH2)3* → Mo(CH2CHCHCH2)2* + CH2CHCHCH2*", "face": "Mo(110)", "about": "Part of a network of reactions for the thermal atomic layer deposition of Mo on itself. The slab was cut from the crystal at rev-vdW-DF2's lattice (a = 3.149 Å), and is 6.7 Å thick, with its lowest 50% of atoms held. In rev-vdW-DF2's tests of this slab with Cl, CO and an adatom, a finer k-mesh than the energies' moved an energy of adsorption by up to 0.03 eV (1.5%), a wider cell (where the site was the same) by 0.02 eV (0.8%), and more held layers by 0.02 eV (0.9%), where the percentages are of those energies' mean size. ", "method": "Plane-wave PAW DFT in our DFT code. rev-vdW-DF2 made the structures and vibrations, from starts that learned potentials proposed, and r²SCAN+rVV10, optB88-vdW and RPBE are single points on those structures. optB88-vdW is close kin to rev-vdW-DF2, so their agreement shows little, and RPBE has no dispersion, so it binds large fragments too weakly. A star marks what is adsorbed. Each fragment is alone in its cell on a clean face, where a film that grows is crowded and rough. Energies are electronic, with no zero-point energy unless they say so. The slab is Mo100, with its lowest 50 atoms held, in a cell of 1.75 nm² by 25 Å, with a dipole correction. Its k-mesh is 2×2 shifted for structures and 3×3 for energies, which are extrapolated from a Gaussian smearing of 0.2 eV. Each energy had a search for lower electronic states. rev-vdW-DF2's also tested for a magnet, and the other methods have spin only where it found one. Wavenumbers are with the slab held still, so by the reduced mass the stretch of a bond to one of its atoms is too low, by up to about half where that atom is much the lighter. Reactants and products are each at their lowest found, and apart, from runs that aren't among those timed here. For a metal complex that any cycle doses, a whole silane, H2, O2, O3 and N2O, that is only among the forms in which it lands from the gas. Free molecules and solids were relaxed in rev-vdW-DF2 too, in cells and meshes of their own, and each method has one cutoff for them and the slab. Atoms count as bonded within 1.22 times the sum of their covalent radii plus 0.1 Å, and hollows of different stacking aren't told apart.", "search": "The learned potential PET-MAD began 32 scans, and refined the lowest, which it also tried at 24 other places. Another learned potential climbed from 32 copies of the lowest tops. A second search began from a low pose of Mo(CH2CHCHCH2)3* that DFT had relaxed. DFT tried 4 of the lowest paths, and a lower one may exist. Moves between sites and conformers are taken to be faster than the step. One calculator jumped between all these structures, which is the likely cause of any warning on its trajectory's energy.", "known_errors": ["Against 15 barriers of small molecules on Ru, Rh, Ir and NiAl, derived from measurements (three are those of functionals that match molecular beams, one of them RPBE), the mean absolute error was 0.41 eV (46% of the mean size) in rev-vdW-DF2, 0.50 (55%) in r²SCAN+rVV10, 0.35 (39%) in optB88-vdW and 0.16 (18%) in RPBE. On average rev-vdW-DF2 put the 7 from the gas 0.56 eV (77%) too low, the 5 splittings on the surface 0.29 eV (31%) too low and the 3 recombinations 0.28 eV (22%) too high. In rev-vdW-DF2, 29 differences between them of over 0.2 eV (0.87 on average) were 58% off, and 86% had the right sign. So rev-vdW-DF2 missed our pass mark (0.2 eV and 25%, with differences under 50% off and 85% right in sign). RPBE met it. Trends between faces are barely tested. No measured case had a halogen, a precursor or a large ligand, or was on Mo or a silicide.", "In all 26 whole reactions that were checked against tabulated enthalpies (of metal halides, carbonyls and RuO₄), all four methods put the way from the gaseous precursor to the film too far uphill, by a mean 1.6 to 1.9 eV a molecule (47% to 57% of the mean size). Their spread doesn't show this error, and how it's shared among the steps is unknown.", "A random 162 steps were searched again on PET-MAD alone, about three times as hard and from another seed. In rev-vdW-DF2 its top was over 0.1 eV lower (about 14% of a typical barrier) in 24, and that much higher in 11. Only 10 of the lower ones were converged saddles that lead to the products, and those were at most 0.5 eV lower.", "As a test of the program alone, VASP made r²SCAN+rVV10 single points on the same structures for 1099 steps of smaller fragments without spin. Its barriers differed from our DFT code's by a mean 0.004 eV (0.6% of their mean size), and by at most 0.03."], "outcome": "The top is a saddle that was converged on DFT's forces, with a negative curvature along its mode. DFT relaxations from its two sides gave the structures before and after it. Those could stop at 0.05 eV/Å, so either may be a shelf and no true minimum.", "top_above_the_reactants_eV": {"rev-vdW-DF2": 0.88, "r²SCAN+rVV10": 0.94, "optB88-vdW": 0.84, "RPBE": 0.78, "range": "0.16 eV, 19% of their mean size (0.10 eV without RPBE)"}, "top_above_the_free_molecule_eV": {"rev-vdW-DF2": -6.06, "r²SCAN+rVV10": -6.78, "optB88-vdW": -5.54, "RPBE": -2.87, "range": "3.91 eV, 74% of their mean size (1.24 eV without RPBE)", "signs": "agree"}, "reaction_energy_eV": {"rev-vdW-DF2": -0.17, "r²SCAN+rVV10": -0.2, "optB88-vdW": -0.26, "RPBE": -0.35, "range": "0.18 eV, 73% of their mean size (0.09 eV without RPBE)", "signs": "agree"}, "rates": {"about": "By transition-state theory, at kT/h over the highest in free energy of the top and the two sides, with no tunnelling, diffusion or count of equivalent paths. Where two fragments meet, a constant is per site, and is to be multiplied by both coverages. The adsorbate's atoms vibrate harmonically on a rigid slab, with imaginary modes and those under 50 cm⁻¹ raised to that, which understates the entropy of what is loosely bound.", "°C": [200, 300, 400], "forward": {"rev-vdW-DF2_zero_point_change_to_the_top_eV": -0.05, "rev-vdW-DF2_prefactor_over_the_top_at_300_°C_per_s": "2.5e+13", "log10_rate_constant_per_s": {"rev-vdW-DF2": [4.5, 6.1, 7.2], "r²SCAN+rVV10": [3.8, 5.6, 6.8], "optB88-vdW": [4.9, 6.5, 7.6], "RPBE": [5.6, 7.0, 8.0], "range": [1.8, 1.4, 1.2], "range_without_RPBE": [1.1, 0.9, 0.8]}}, "backward": {"rev-vdW-DF2_zero_point_change_to_the_top_eV": -0.05, "rev-vdW-DF2_prefactor_over_the_top_at_300_°C_per_s": "6.8e+12", "log10_rate_constant_per_s": {"rev-vdW-DF2": [2.1, 4.0, 5.3], "r²SCAN+rVV10": [1.2, 3.2, 4.7], "optB88-vdW": [1.6, 3.6, 5.0], "RPBE": [1.3, 3.4, 4.8], "range": [0.9, 0.8, 0.6], "range_without_RPBE": [0.9, 0.8, 0.6]}}, "from_the_gas": {"about": "Of an ideal gas that is trapped at every collision, and then either leaves or takes this step, on 15 sites a nm².", "collisions_per_site_and_s_at_10_Pa": [5000.0, 4600.0, 4200.0], "log10_chance_per_collision": {"rev-vdW-DF2": [0.0, 0.0, 0.0], "r²SCAN+rVV10": [0.0, 0.0, 0.0], "optB88-vdW": [0.0, 0.0, 0.0], "RPBE": [0.0, 0.0, 0.0], "range": [0.0, 0.0, 0.0], "range_without_RPBE": [0.0, 0.0, 0.0]}}}, "in_rev-vdW-DF2": {"apart": {"Mo(CH2CHCHCH2)3*": "Mo to 4 Mo; C to 3 Mo (×5); H to 1 Mo (×6); C to 1 Mo (×5); C to 2 Mo", "Mo(CH2CHCHCH2)2*": "Mo to 4 Mo; C to 1 Mo (×4); C to 3 Mo (×2); C to 2 Mo (×2); H to 1 Mo (×2)", "CH2CHCHCH2*": "C to 3 Mo; H to 1 Mo (×2); C to 1 Mo; C to 2 Mo (×2)"}, "along_the_path": {"before": {"eV_against_the_top_on_the_structures_mesh": -0.58, "parting_Mo1–C9_Å": 2.33, "bonded": "Mo to 4 Mo; C to 3 Mo (×5); H to 1 Mo (×7); C to 1 Mo (×6)"}, "top": {"eV_against_the_top_on_the_structures_mesh": 0.0, "parting_Mo1–C9_Å": 3.18, "bonded": "Mo to 4 Mo; C to 2 Mo (×3); C to 1 Mo (×5); C to 3 Mo (×3); H to 1 Mo (×5)"}, "after": {"eV_against_the_top_on_the_structures_mesh": -0.21, "parting_Mo1–C9_Å": 3.62, "bonded": "Mo to 4 Mo; C to 2 Mo (×2); C to 1 Mo (×5); C to 3 Mo (×4); H to 1 Mo (×5)"}}, "at_the_top": {"bonds_to_the_slab_Å": {"Mo1–Mo(s)": [2.43, 2.57, 2.82, 2.94], "C2–Mo(s)": [2.32, 2.44], "C5–Mo(s)": [2.21, 2.65], "C7–Mo(s)": [2.23], "C9–Mo(s)": [2.35, 2.58], "C12–Mo(s)": [2.27, 2.37, 2.42], "H13–Mo(s)": [2.12], "H14–Mo(s)": [2.06], "C15–Mo(s)": [2.49], "C19–Mo(s)": [2.39], "H21–Mo(s)": [2.05], "C22–Mo(s)": [2.36], "C25–Mo(s)": [2.36, 2.46, 2.56], "H26–Mo(s)": [2.14], "C27–Mo(s)": [2.17], "C29–Mo(s)": [2.29, 2.41, 2.63], "H30–Mo(s)": [2.09]}, "own_bonds_Å": {"C2–C5": 1.5, "C5–C7": 1.46, "C7–C9": 1.47, "C12–H13": 1.14, "C12–H14": 1.15, "Mo1–C15": 2.29, "C12–C15": 1.5, "Mo1–C17": 2.16, "C15–C17": 1.46, "Mo1–C19": 2.3, "C17–C19": 1.45, "C19–H21": 1.16, "Mo1–C22": 2.3, "C22–C25": 1.5, "C25–H26": 1.15, "C25–C27": 1.47, "C27–C29": 1.46, "C29–H30": 1.15}, "bader_charge_e": -2.99, "bader_charges_e": {"Mo1": 0.62, "C2": -0.4, "C5": -0.27, "C7": -0.18, "C9": -0.35, "C12": -0.46, "C15": -0.2, "C17": -0.19, "C19": -0.35, "C22": -0.38, "C25": -0.3, "C27": -0.17, "C29": -0.4}, "work_function_eV": {"clean": 4.84, "with_it": 3.83}, "d_band_centre_of_the_bonded_atoms_when_clean_eV": -0.2, "largest_move_of_a_slab_atom_Å": 0.21, "wavenumbers_cm-1": "106i 92 111 121 137 143 177 187 205 208 234 271 279 293 304 307 332 339 351 367 376 395 401 410 422 432 477 484 492 498 538 553 633 642 673 688 696 699 726 802 852 855 885 887 958 962 965 991 992 1010 1019 1031 1054 1055 1066 1074 1083 1093 1121 1123 1139 1150 1156 1195 1195 1254 1277 1293 1304 1312 1322 1325 1327 1352 1357 2232 2421 2442 2464 2504 2632 2680 2741 2753 2839 2849 2850 2963 2978 2991 3018 3034 3043", "structure_Å": "Mo1 0.00 0.00 1.93; C2 -3.24 -5.86 1.86; H3 -2.38 -6.21 2.46; H4 -4.12 -6.48 2.20; C5 -3.53 -4.39 1.95; H6 -4.53 -4.06 2.32; C7 -2.36 -3.54 2.17; H8 -1.52 -3.96 2.74; C9 -2.41 -2.08 1.97; H10 -3.41 -1.61 2.21; H11 -1.67 -1.57 2.64; C12 2.70 2.04 1.73; H13 2.88 3.12 2.05; H14 3.69 1.52 2.00; C15 1.62 1.47 2.59; H16 1.12 2.25 3.18; C17 1.68 0.19 3.28; H18 1.43 0.16 4.35; C19 1.95 -1.05 2.57; H20 1.89 -1.95 3.18; H21 2.93 -1.07 1.96; C22 -1.79 1.34 2.46; H23 -1.14 2.06 2.99; H24 -2.13 0.55 3.16; C25 -3.00 2.06 1.92; H26 -2.95 3.19 2.08; C27 -4.30 1.49 2.25; H28 -4.36 0.68 2.98; C29 -5.51 2.20 1.84; H30 -5.48 3.32 2.06; H31 -6.45 1.81 2.30; Mo(s) -1.74 1.25 0.10; Mo(s) -0.83 -1.49 0.01; Mo(s) 1.08 1.28 0.17; Mo(s) 1.92 -1.39 0.21; Mo(s) -1.74 -6.57 0.06; Mo(s) -4.45 -6.57 0.01; Mo(s) -2.59 -3.99 0.00; Mo(s) -5.32 -3.90 0.07; Mo(s) -3.52 -1.37 0.02; Mo(s) 3.86 1.16 -0.03; Mo(s) 2.80 3.77 0.03; Mo(s) -4.41 1.17 0.11; Mo(s) -2.65 3.76 0.04; Mo(s) -5.44 3.78 0.02; Mo(s) -7.14 1.21 0.02"}}, "notes": ["Whatever has over nine atoms other than H is in a wider cell than the rest. Each energy is taken against its own cell's clean slab."], "run_times": ["a search for a fragment's poses with the learned potential PET-MAD (131 atoms): 1,728 s on 16 vCPUs (Intel Xeon).", "a search for a step's saddles with the learned potential PET-MAD, 2 runs (131 atoms): 1,497 to 4,862 s each on 16 vCPUs (AMD EPYC).", "rev-vdW-DF2 search for a saddle and its ends in our DFT code, with the learned potential PET-MAD choosing the steps, 3 runs (131 atoms): 1,106 to 30,792 s each on 16 vCPUs (AMD EPYC).", "rev-vdW-DF2 relaxation of a slab in our DFT code (100 atoms): 112 s on 16 vCPUs (AMD EPYC).", "rev-vdW-DF2 single point on a slab in our DFT code, with a search for lower electronic states, 3 runs (100 to 131 atoms): 64 to 636 s each on 16 vCPUs (AMD EPYC).", "r²SCAN+rVV10 single point on a slab in our DFT code, with a search for lower electronic states, 2 runs (100 to 131 atoms): 253 to 327 s each on 16 vCPUs (AMD EPYC).", "optB88-vdW single point on a slab in our DFT code, with a search for lower electronic states, 2 runs (100 to 131 atoms): 78 to 344 s each on 16 vCPUs (AMD EPYC).", "RPBE single point on a slab in our DFT code, with a search for lower electronic states, 2 runs (100 to 131 atoms): 63 to 311 s each on 16 vCPUs (AMD EPYC).", "searches for saddles and their ends with a learned potential, and not DFT (131 atoms): 45 s on one shared H100.", "rev-vdW-DF2 force constants of an adsorbate by finite differences in our DFT code, 6 runs (131 atoms): 995 to 1,323 s each on 16 vCPUs (AMD EPYC)."]}